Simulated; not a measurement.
{"film": "Ru", "face": "Ru(10-15)", "precursor": "Ru(C6H6)(chd)", "co_reactants": ["O3"], "abbreviations": {"chd": "1,3-cyclohexadiene, C6H8", "C6H6": "benzene, C6H6"}, "about": "A calculated cycle of thermal atomic layer deposition (ALD), in growth on one face of the film itself, so it says nothing of nucleation on another material. Its values are calculated, and use a measurement only where they say so. The precursor and the process may never have been tried, and volatility wasn't calculated. * marks an adsorbed species, (g) a gas and (s) a solid. Formulas show which atoms are joined, and no multiple bonds.", "caveat": "In rev-vdW-DF2's tests of this slab with Cl, CO and an adatom, a finer k-mesh than the energies' moved an energy of adsorption by up to 0.01 eV (0.6%), a wider cell (where the site was the same) by 0.01 eV (0.6%), and more held layers by 0.13 eV (7.0%), where the percentages are of those energies' mean size.", "series": ["Thermal ALD on Ru(10-15) with O3, in which the metal's precursor changes", "Thermal ALD on Ru(10-15) from Ru(C6H6)(chd), in which the co-reactant changes", "Thermal ALD from Ru(C6H6)(chd) and O3, in which the film or its face changes"], "conditions": "Ru(C6H6)(chd) at 10 Pa for 2 s, then O3 at 100 Pa for 10 s, each followed by 5 s in vacuum.", "method": {"slab": "The slab was cut from the crystal at rev-vdW-DF2's lattice (a = 2.711, c = 4.276 Å), and is 7.2 Å thick, with its lowest 50% of atoms held. It has narrow (0001) terraces, between steps of both close-packed sorts.", "dft": "Plane-wave PAW DFT in our DFT code. Each adsorbed fragment and each step was calculated alone on a slab about 11 to 14 Å wide. Learned potentials proposed poses and paths, and rev-vdW-DF2 gave the structures and the adsorbates' harmonic vibrations. r²SCAN+rVV10, optB88-vdW and RPBE are single points on those. optB88-vdW is close kin to rev-vdW-DF2, so their agreement shows little. RPBE has no dispersion, and can leave a molecule unbound on those structures, which acts as a false barrier to its landing, so its kinetics means little for bulky precursors.", "network": "The steps were listed by rule: the loss of each ligand, the scissions of small fragments, chosen transfers of H and of ligands, and the ways to volatile products. A step outside that list may be faster. A metal complex or silane that any of our cycles doses is taken only in the pose in which it lands, even where a step makes it on the face. Some have a form that is lower by 0.2 to about 2 eV, so such a step can be far too slow. A larger ligand breaks down only by the one or two routes that a rough search with the learned potential PET-MAD found easiest, and takes H in one order. That choice matters: for one Ru precursor, adding other cycles' carbon fragments cut the growth 7 to 600 times, and the precursor's own deposition thousands of times.", "rates": "Harmonic transition-state theory, on the adsorbates' own modes less a saddle's lowest, with those under 50 cm⁻¹ raised to that, and ideal gases with their full entropy. There's no tunnelling, and equivalent paths count once. Diffusion and a molecule's landing in its adsorbed state are assumed to have no barrier. An atom joins or leaves a solid, with no barrier, as a bare adatom. On a flat face a lone one usually lies well above the solid, so the last ligand may leave more easily at a real step or island. A metal atom can also do so with one of the face's O, as at a kink, and in a further run with one halogen. Either can give etching, which may or may not be real. Where DFT's layers of a compound film's own elements, or of Al or Zn, gather into islands, atoms also pass straight between those and the solids, which can speed etching as well as growth, though a step's values are a lone adatom's. Other atoms first have to leave theirs.", "simulation": "Our own mean-field rate equations, with 15 sites a nm² and nothing fitted to measurements, ran from the clean face for up to 100 cycles. Residues can go on building up for thousands, so even a growth that isn't marked as still changing may later fall, or stop. By-products never return, one with a metal, Si or B but no C or H leaves no faster than its vapour pressure in that functional allows (where it isn't also a reactant, and the calculated solids and 100 Pa of O2 can make it up; RPBE's is often many powers of ten above the others', and can give false etching), and the face keeps its structure. In a cycle, residues stay on top and block the face, and a solid that their chemical potentials favour is only noted. The precursor was also run by itself, on the steps that all its cycles on this face share, and once more with its metal's carbides, nitrides, oxides and phosphides free to grow and one atomic layer of the film within reach. Any carbon of its own can also become graphite, with no barrier, in a third such run, and in no other. In those three its own O, and its N except on a nitride, are crowded as its other fragments are. No other solid has a surface of its own, so the model can miss the growth of an oxide that ends a real window. The cycles ended sooner only where they repeated exactly, or were very slow to integrate. Any others are marked as still changing if their deposit varied by over 5% plus 0.005 atoms a nm² in the last 30, unless they swing. A swing's mean can depend on the time steps. Bare foreign adatoms that are under 1e-20 a site name no solid, unless the face also holds islands of them, or bare carbon chains.", "crowding": "A fragment's binding weakens as in DFT's layers of it, or of one with the same two or more atoms other than H, and steeply beyond the densest, which a small cell can make too sharp for a large ligand. Any other, and NH3, is raised by the layer's spreading pressure times its van der Waals footprint, and if it's volatile by at most its binding. Any attraction in DFT's layers is left out, unless single atoms gather into islands. A gas with a calculated vapour pressure counts as volatile above 1e-4 Pa, a sharp switch that can itself start or stop the growth. Only this cycle's own layers lend their curves, so another cycle on this face may crowd the same fragment differently. A molecule that may lie on top of the layer takes almost no room, so one that evaporates slowly can pile up past a layer. A metal complex's saddle is raised as its reactants are, and any other by the mean of its two sides. There are no hydrogen bonds between unlike species, so NH3 and H2O are hindered too much. In 5678 of our rev-vdW-DF2 calculations of a fragment or a saddle in a layer of another, made after this rule was chosen, the mean rise was 0.52 eV, and 0.80 eV by this rule, whose mean error was 0.50 eV (77% of the rises' mean size). 40% of those layers were of O, CO, Cl or F, and 75% on pure metals. A full layer can jam, since a step's products need their whole size in it, which can give a false lack of growth. Growth can be very sensitive to those sizes: making one residue 7% smaller cut one cycle's a hundredfold, and giving fragments that differ only in H their own sizes, in place of one, moved some onsets by over 200 K, in several functionals alike. The model also assumes that H crowds only H, that bare metal atoms crowd only each other, that a co-reactant's own O, N, halogen, Si, B, Al or Zn species crowd only each other (but for O beside a halide or oxide precursor), and that all the rest crowd each other. In DFT's layers those groups do crowd each other. The assumption stands in for a real layer's defects and for reactions on top of it, so the groups' amounts can add up to more than a real face holds. One further run has a single group. Where a layer was calculated in two cells, and its lone fragment binds more strongly in the wider one than in the narrower, that gain is left out, as is any smaller repulsion. Here an adsorbed metal atom with two or more O and nothing else is crowded as those O are, since by its footprint it would take the place of a layer of O. DFT's few cells of such oxides among O crowd them less than that, so their escape may be underestimated."}, "checks_against_measurements": ["This model missed our pass mark against published processes (70% of each outcome right, and temperatures within 50 K, better than guessing their median and 75% in order). So did an earlier version, whose cases guided its changes. It ran at its own doses, on flat faces, and is fitted to no case, but wasn't built blind to any. Growth counted, self-limited or not, at any temperature that the paper tried, unless one foreign solid stayed favoured. The figures are rev-vdW-DF2's. Its new cases are too few for a pass. Of 6 processes that grew the metal, it grew it in 3, but all of those are just old cases with one more dose. In 6 that grew an oxide or a nitride, it grew no metal, but nothing else either. For 7 precursors, its temperatures of decomposition were a mean 219 K from the published ones (42% of the absolute temperature; +162 K with its sign), or 120 K (23%; +40 K) if their carbon can become graphite, against 85 K for guessing their median. Many of the published ones are only upper bounds, and one is disputed. On the old cases, which are no test of the changes, it grew the metal in 19 of the 24 that did (RPBE in 4, and rev-vdW-DF2 in 2 if every adsorbate crowds every other), and wrongly in 3 of the 11 that didn't. It was off by 78 K (16%; +58 K) in 18 lowest reported temperatures of growth, against 47 K for guessing, and by 267 K (50%; +255 K) in 8 of decomposition, or 126 K (24%; +37 K) with graphite, against 86 K. Temperatures outside 50 to 650 °C count as those ends, and without graphite 9 of the 15 precursors didn't decompose below 650 °C. Most of the processes that grew the metal burn the ligands of Ru, Rh or Ir, and none confirms the model's growth from a chloride, or of a silicide or an aluminide.", "Against the tabulated enthalpies of 26 whole reactions of 12 precursors (halides, carbonyls and RuO₄), for each molecule of precursor, the mean absolute error was 1.57 eV (47% of the mean size) in rev-vdW-DF2, 1.59 (47%) in r²SCAN+rVV10, 1.94 (57%) in optB88-vdW and 1.76 (52%) in RPBE. Every one was too far uphill in every method, so the methods' spread doesn't show this error. VASP repeated three of them in all but RPBE, and was a further 0.05 to 0.36 eV uphill (2% to 13% of the error). In rev-vdW-DF2, 93 differences between them of over 0.3 eV (5.1 on average) were 15% off, and 95% had the right sign. So rev-vdW-DF2 missed our pass mark (0.5 eV and 15%). For 3 that burn two precursors' ligands, the mean absolute error was 5.53 eV (8.9% of the mean size) in rev-vdW-DF2, 4.46 (7.1%) in r²SCAN+rVV10, 5.67 (9.1%) in optB88-vdW and 4.88 (7.8%) in RPBE. So rev-vdW-DF2 missed our pass mark (the same).", "Against 15 barriers of small molecules on Ru, Rh, Ir and NiAl, derived from measurements (three are those of functionals that match molecular beams, one of them RPBE), the mean absolute error was 0.41 eV (46% of the mean size) in rev-vdW-DF2, 0.50 (55%) in r²SCAN+rVV10, 0.35 (39%) in optB88-vdW and 0.16 (18%) in RPBE. On average rev-vdW-DF2 put the 7 from the gas 0.56 eV (77%) too low, the 5 splittings on the surface 0.29 eV (31%) too low and the 3 recombinations 0.28 eV (22%) too high. In rev-vdW-DF2, 29 differences between them of over 0.2 eV (0.87 on average) were 58% off, and 86% had the right sign. So rev-vdW-DF2 missed our pass mark (0.2 eV and 25%, with differences under 50% off and 85% right in sign). RPBE met it. Trends between faces are barely tested. No measured case had a halogen, a precursor or a large ligand, or was on Mo or a silicide.", "Against 9 binding energies of H, O and small molecules on Ru, Rh and Ir, derived from measurements, the mean absolute error was 0.33 eV (29% of the mean size) in rev-vdW-DF2, 0.49 (43%) in r²SCAN+rVV10, 0.33 (29%) in optB88-vdW and 0.29 (25%) in RPBE. In rev-vdW-DF2, all of them were too strong. RPBE's error is mostly that of NH₃ and two alkanes, which it binds too weakly or not at all. In rev-vdW-DF2, 7 differences between them of over 0.2 eV (0.61 on average) were 25% off, and 100% had the right sign. So rev-vdW-DF2 missed our pass mark (0.2 eV and 25%, with differences under 50% off and 85% right in sign). Trends between faces are barely tested. No measured case had a halogen, a precursor or a large ligand, or was on Mo or a compound."], "this_network": {"fragments": 84, "steps": {"with a saddle": 147, "with no saddle on their lowest proposed path": 3, "with an estimated top": 2}, "layers": 12}, "how_steps_are_given": "Each functional's list is the reaction energy and the barrier (electronic, in eV), and log10 of the rate constant per second at 200, 300 and 400 °C. All are for the bare face, and count from reactants that lie apart, so crowding changes them. A rate is the constant times each reactant's coverage, and a landing's is for one site at its dose's pressure. The bonds and the prefactor are rev-vdW-DF2's, and the prefactor goes with the electronic barrier at 300 °C. The lists of fastest steps rank only scissions, chosen transfers and desorption, and not additions or most other reverse steps, which may be faster.", "cycle": {"simulation": "rev-vdW-DF2's at 275 °C", "outcome": "unlimited growth", "its last cycle's balance for each Ru atom, to two figures, without traces but with side reactions, which an endless supply of gas can make huge": "Ru(C6H6)(chd)(g) + 54000 O3(g) → Ru(s) + 0.93 chd(g) + 1.1 C6H6(g) + 0.056 CO2(g) + 0.06 H2(g) + 81000 O2(g)", "route": "One closed route along that cycle's net flows, for one unit of Ru. Others run beside it, so its net reaction needn't be the balance. On balance this route takes up no O3.", "net": {"reaction": "Ru(C6H6)(chd)(g) → Ru(s) + chd(g) + C6H6(g)", "electronic energy, and free energy at 200, 300 and 400 °C with each gas at 1 bar, in eV": {"rev-vdW-DF2": [-0.85, -1.65, -1.8, -1.96], "r²SCAN+rVV10": [-0.75, -1.55, -1.71, -1.86], "optB88-vdW": [-0.95, -1.75, -1.9, -2.06], "RPBE": [-1.07, -1.87, -2.03, -2.18]}, "agreement": "The functionals agree on the sign at 300 °C, where they differ by up to 0.32 eV, or 17% of its mean size.", "by_other_methods": {"about": "Enthalpy at 298 K, partly from measurement. The gases and the solid's free atoms are in each method, in Gaussians, with rev-vdW-DF2's vibrations. The atoms condense by their elements' measured enthalpies of sublimation (CRC Handbook, 2000), and a compound forms from its elements in rev-vdW-DF2. It has no spin–orbit coupling, whose lowering of a heavy atom would put deposition further downhill. No rate or simulation uses it. Against the tabulated enthalpies of 12 reductions of gaseous halides and oxides by H₂, the mean absolute error was 0.46 eV (20% of the mean size) in ωB97M-V, 0.55 (23%) in ωB97M(2) and 0.35 (15%) in CCSD(T). So ωB97M-V missed our pass mark (0.5 eV and 15%). On the 26 reactions by which the slabs' methods were checked, the mean absolute error was 0.72 eV (21% of the mean size) in ωB97M-V, 0.85 (25%) in ωB97M(2) and 0.32 (9.4%) in CCSD(T). On the 3 that burn ligands, the mean absolute error was 1.68 eV (2.7% of the mean size) in ωB97M-V, 1.68 (2.7%) in ωB97M(2) and 0.32 (2.1%) in CCSD(T) (on the 1 that gave a value). No scored case had Rh or Ir.", "enthalpy_at_25_°C_eV": {"CCSD(T)": -0.6, "ωB97M-V": -1.21, "ωB97M(2)": -0.22}}}, "doses": [{"dose": "Ru(C6H6)(chd)", "sum": "Ru(C6H6)(chd)(g) → Ru(s) + chd(g) + C6H6(g)", "steps": [{"step": "Ru(C6H6)(chd)(g) → Ru(C6H6)(chd)*", "rev-vdW-DF2": [-4.08, 0.0, 3.7, 3.7, 3.6], "r²SCAN+rVV10": [-4.68, 0.0, 3.7, 3.7, 3.6], "optB88-vdW": [-3.79, 0.0, 3.7, 3.7, 3.6], "RPBE": [-1.02, 0.0, 3.7, 3.7, 3.6]}, {"step": "Ru(C6H6)(chd)* → Ru(chd)* + C6H6*", "note": "Its lowest proposed path had no saddle. Any further barrier is the height of a pose on that path over the lowest one.", "rev-vdW-DF2": [-1.95, 12.1, 12.4, 12.5], "r²SCAN+rVV10": [-2.04, 0.22, 11.1, 11.5, 11.8], "optB88-vdW": [-2.05, 0.0, 13.0, 13.1, 13.1], "RPBE": [-2.18, 0.0, 13.0, 13.1, 13.1], "log10_prefactor": 13.4}, {"step": "C6H6* → C6H6(g)", "rev-vdW-DF2": [2.53, 2.53, -10.4, -5.7, -2.5], "r²SCAN+rVV10": [2.88, 2.88, -14.1, -8.8, -5.1], "optB88-vdW": [2.37, 2.37, -8.6, -4.2, -1.2], "RPBE": [0.93, 0.93, 6.7, 8.4, 9.5], "log10_prefactor": 16.6}, {"step": "RuO(chd)* → RuO* + chd*", "rev-vdW-DF2": [-0.45, 0.52, 7.3, 8.3, 9.1], "r²SCAN+rVV10": [-0.43, 0.6, 6.5, 7.7, 8.5], "optB88-vdW": [-0.53, 0.43, 8.3, 9.1, 9.7], "RPBE": [-0.64, 0.37, 9.0, 9.7, 10.2], "bonds_at_the_saddle": "Ru–C 3.35 Å", "log10_prefactor": 12.9}, {"step": "chd* → chd(g)", "rev-vdW-DF2": [3.05, 3.05, -14.5, -8.9, -5.0], "r²SCAN+rVV10": [3.44, 3.44, -18.6, -12.3, -7.9], "optB88-vdW": [2.97, 2.97, -13.6, -8.1, -4.4], "RPBE": [1.6, 1.6, 0.9, 3.8, 5.8], "log10_prefactor": 17.9}, {"step": "RuO* → Ru(s) + O*, as at a kink, with no saddle by assumption", "reaction_energy_eV": {"rev-vdW-DF2": -0.44, "r²SCAN+rVV10": -0.44, "optB88-vdW": -0.43, "RPBE": -0.41}}, {"step": "Ru(chd)* + O* → RuO(chd)*", "rev-vdW-DF2": [0.49, 1.15, 1.0, 3.2, 4.7], "r²SCAN+rVV10": [0.52, 1.29, -0.5, 1.9, 3.6], "optB88-vdW": [0.52, 1.08, 1.7, 3.8, 5.2], "RPBE": [0.65, 1.22, 0.2, 2.5, 4.1], "bonds_at_the_saddle": "Ru–O 2.38 Å", "log10_prefactor": 13.3}]}]}, "competing_reactions": {"fastest_steps_of_each_reactant_and_ligand": {"Ru(C6H6)(chd)*": [{"step": "Ru(C6H6)(chd)* → Ru(chd)* + C6H6*", "values": "as above"}, {"step": "Ru(C6H6)(chd)* → Ru(cyclo[CCHCHCHCHCH])(chd)* + H*", "rev-vdW-DF2": [-1.94, 0.24, 11.7, 12.0, 12.2], "r²SCAN+rVV10": [-2.05, 0.24, 11.6, 11.9, 12.1], "optB88-vdW": [-1.95, 0.28, 11.2, 11.6, 11.8], "RPBE": [-1.9, 0.28, 11.2, 11.6, 11.8], "bonds_at_the_saddle": "C–H 1.56 Å", "log10_prefactor": 14.0}, {"step": "Ru(C6H6)(chd)* → Ru(C6H6)* + chd*", "note": "Its top is the highest of several saddles.", "rev-vdW-DF2": [-2.12, 0.35, 9.8, 10.3, 10.7], "r²SCAN+rVV10": [-2.17, 0.41, 9.0, 9.7, 10.2], "optB88-vdW": [-2.32, 0.22, 11.1, 11.4, 11.6], "RPBE": [-2.54, 0.39, 9.3, 10.0, 10.4], "bonds_at_the_saddle": "Ru–C 2.94 Å", "log10_prefactor": 13.3}, {"step": "Ru(C6H6)(chd)* → Ru(C6H6)(chd)(g)", "rev-vdW-DF2": [4.08, 4.08, -25.9, -18.1, -12.7], "r²SCAN+rVV10": [4.68, 4.68, -32.3, -23.5, -17.3], "optB88-vdW": [3.79, 3.79, -22.8, -15.6, -10.6], "RPBE": [1.02, 1.02, 6.6, 8.7, 10.1], "log10_prefactor": 17.7}], "O3*": [{"step": "O3* → O2* + O*, with no saddle by assumption", "note": "Many starts of O3* fell apart as they relaxed on the learned potential PET-MAD, so the simulation lets it split and rejoin with no saddle, beside any path that has one. DFT didn't test that.", "reaction_energy_eV": {"rev-vdW-DF2": -3.34, "r²SCAN+rVV10": -3.54, "optB88-vdW": -3.36, "RPBE": -3.2}}, {"step": "O3* → O2* + O*", "note": "Its lowest proposed path had no saddle. Any further barrier is the height of a pose on that path over the lowest one. In DFT further bonds parted beyond its top.", "rev-vdW-DF2": [-3.34, 10.1, 10.5, 10.7], "r²SCAN+rVV10": [-3.54, 10.0, 10.4, 10.7], "optB88-vdW": [-3.36, 0.18, 10.1, 10.5, 10.7], "RPBE": [-3.2, 0.33, 8.5, 9.2, 9.6], "log10_prefactor": 12.1}, {"step": "O3* → O3(g)", "rev-vdW-DF2": [4.0, 4.0, -26.2, -18.9, -13.8], "r²SCAN+rVV10": [4.37, 4.37, -30.1, -22.1, -16.5], "optB88-vdW": [4.08, 4.08, -27.0, -19.5, -14.3], "RPBE": [3.33, 3.33, -19.0, -13.0, -8.7], "log10_prefactor": 16.3}], "chd*": [{"step": "chd* → cyclo[CH2CHCHCHCHCH]* + H*", "rev-vdW-DF2": [-0.41, 0.24, 11.3, 11.6, 11.7], "r²SCAN+rVV10": [-0.49, 0.23, 11.4, 11.6, 11.8], "optB88-vdW": [-0.36, 0.32, 10.4, 10.8, 11.1], "RPBE": [-0.31, 0.35, 10.1, 10.6, 10.9], "bonds_at_the_saddle": "C–H 1.44 Å", "log10_prefactor": 13.6}, {"step": "chd* → chd(g)", "values": "as above"}], "C6H6*": [{"step": "C6H6* → cyclo[CCHCHCHCHCH]* + H*", "rev-vdW-DF2": [-0.25, 0.43, 9.5, 10.1, 10.5], "r²SCAN+rVV10": [-0.39, 0.34, 10.5, 10.9, 11.1], "optB88-vdW": [-0.13, 0.57, 8.1, 8.9, 9.4], "RPBE": [0.03, 0.72, 6.5, 7.5, 8.3], "bonds_at_the_saddle": "C–H 1.51 Å", "log10_prefactor": 13.9}, {"step": "C6H6* + O* → cyclo[CCHCHCHCHCH]* + OH*", "rev-vdW-DF2": [0.14, 1.42, -0.8, 1.5, 3.2], "r²SCAN+rVV10": [0.04, 1.46, -1.2, 1.2, 2.9], "optB88-vdW": [0.24, 1.53, -2.1, 0.5, 2.3], "RPBE": [0.36, 1.69, -3.7, -0.9, 1.1], "bonds_at_the_saddle": "C–H 1.46 Å, H–O 1.17 Å", "log10_prefactor": 14.0}, {"step": "C6H6* → C6H6(g)", "values": "as above"}]}, "the_precursor_alone": {"about": "One dose and purge of the precursor on the clean face at 400 °C, in rev-vdW-DF2's simulation.", "gases_given_off_less_taken_up_per_nm2": {"C6H6(g)": 120, "H2(g)": 65, "Ru(C6H6)(chd)(g)": -63, "chd(g)": 6.6}, "left_on_each_nm2": {"C2*": 8.5, "CHCHC*": 0.096}, "one_of_its_routes": "Ru(C6H6)(chd)(g) → Ru(s) + 2 C6H6(g) + H2(g)", "steps": [{"step": "Ru(C6H6)(chd)(g) → Ru(C6H6)(chd)*", "values": "as above"}, {"step": "Ru(C6H6)(chd)* → Ru(chd)* + C6H6*", "values": "as above"}, {"step": "Ru(chd)* → Ru(cyclo[CH2CHCHCHCHCH])* + H*", "rev-vdW-DF2": [-0.43, 0.28, 10.6, 11.0, 11.3], "r²SCAN+rVV10": [-0.45, 0.31, 10.3, 10.7, 11.1], "optB88-vdW": [-0.43, 0.3, 10.3, 10.8, 11.1], "RPBE": [-0.41, 0.3, 10.4, 10.8, 11.1], "bonds_at_the_saddle": "C–H 1.40 Å", "log10_prefactor": 13.4}, {"step": "Ru(cyclo[CH2CHCHCHCHCH])* → Ru* + cyclo[CH2CHCHCHCHCH]*", "note": "Its top is the highest of several saddles.", "rev-vdW-DF2": [0.04, 1.11, 1.4, 3.4, 4.7], "r²SCAN+rVV10": [0.03, 1.23, 0.2, 2.4, 3.9], "optB88-vdW": [0.03, 1.13, 1.3, 3.3, 4.6], "RPBE": [0.06, 1.47, -2.4, 0.2, 2.1], "bonds_at_the_saddle": "Ru–C 3.00 Å", "log10_prefactor": 13.1}, {"step": "cyclo[CH2CHCHCHCHCH]* → C6H6* + H*", "rev-vdW-DF2": [-0.55, 0.32, 10.6, 10.9, 11.2], "r²SCAN+rVV10": [-0.59, 0.34, 10.3, 10.7, 11.0], "optB88-vdW": [-0.48, 0.42, 9.5, 10.0, 10.5], "RPBE": [-0.33, 0.55, 8.1, 8.9, 9.5], "bonds_at_the_saddle": "C–H 1.42 Å", "log10_prefactor": 13.7}, {"step": "C6H6* → C6H6(g)", "times": "2", "values": "as above"}, {"step": "2 H* → H2*, with no saddle by assumption", "note": "Many starts of H2* fell apart as they relaxed on the learned potential PET-MAD, so the simulation lets it split and rejoin with no saddle, beside any path that has one. DFT didn't test that.", "reaction_energy_eV": {"rev-vdW-DF2": 0.68, "r²SCAN+rVV10": 0.75, "optB88-vdW": 0.67, "RPBE": 0.64}}, {"step": "H2* → H2(g)", "rev-vdW-DF2": [0.61, 0.61, 7.9, 9.0, 9.7], "r²SCAN+rVV10": [0.76, 0.76, 6.3, 7.6, 8.5], "optB88-vdW": [0.55, 0.55, 8.5, 9.5, 10.1], "RPBE": [0.41, 0.41, 10.0, 10.7, 11.1], "log10_prefactor": 14.3}, {"step": "Ru* → Ru(s)", "reaction_energy_eV": {"rev-vdW-DF2": -0.42, "r²SCAN+rVV10": -0.42, "optB88-vdW": -0.39, "RPBE": -0.36}}]}, "by_thermodynamics": {"about": "Each reactant's most favourable overall reaction by itself or with the film, whatever its rate, among the calculated solids and this network's gases, by rev-vdW-DF2's free energy at 300 °C.", "Ru(C6H6)(chd)": {"reaction": "Ru(C6H6)(chd)(g) → Ru(s) + 17/2 C(s) + 7/2 CH4(g)", "electronic energy, and free energy at 200, 300 and 400 °C with each gas at 1 bar, in eV": {"rev-vdW-DF2": [-5.39, -7.0, -7.3, -7.58], "r²SCAN+rVV10": [-5.57, -7.17, -7.47, -7.75], "optB88-vdW": [-5.54, -7.15, -7.45, -7.73], "RPBE": [-4.44, -6.05, -6.35, -6.63]}, "agreement": "The functionals agree on the sign at 300 °C, where they differ by up to 1.12 eV, or 16% of its mean size."}, "O3": {"reaction": "3/2 Ru(s) + O3(g) → 3/2 RuO2(s)", "electronic energy, and free energy at 200, 300 and 400 °C with each gas at 1 bar, in eV": {"rev-vdW-DF2": [-6.59, -5.51, -5.3, -5.09], "r²SCAN+rVV10": [-7.4, -6.32, -6.11, -5.9], "optB88-vdW": [-7.05, -5.96, -5.75, -5.54], "RPBE": [-5.23, -4.15, -3.94, -3.73]}, "agreement": "The functionals agree on the sign at 300 °C, where they differ by up to 2.17 eV, or 41% of its mean size."}}, "decomposition_in_the_gas": {"method": "Single points in Gaussian bases in our DFT code, on PBE0-D3(BJ) structures, for the single steps that a search with the learned potential OrbMol-v2 found likeliest. Saddles have transition-state theory's rates, and bonds that break without one a ceiling, from rejoining at every collision. The rates are for 10 Pa of the vapour in 100 Pa of N2, and are forward ones alone, so less is lost where the products rejoin. Surfaces, chains and routes of several steps aren't counted, and can be far faster. Against 5 measured rates of silanes' and aluminium alkyls' eliminations at high pressure, the rates were off by a mean factor of 18.1 in ωB97M-V, 19.8 in PBE0-D3(BJ) and 86.0 in r²SCAN-D4. As free-energy barriers, in ωB97M-V, 8 differences between them of over 0.2 eV (0.68 on average) were 29% off, and 100% had the right sign. So ωB97M-V missed our pass mark (tenfold, with differences under 50% off and 85% right in sign). No transition metal's rate was checked, nor the slowing at low pressure. These rates aren't in the simulation.", "Ru(C6H6)(chd)": {"fastest_at_400_°C": "Ru(C6H6)(chd) → Ru(chd) + C6H6", "doubts": ["A cyclic diene can pass its hydrogens to the metal and on to another ligand, or lose them as H2, in several steps, which the total lacks.", "Some of these results are doubtful; see the notes after them."], "log10 of a ceiling on the calculated channels' forward rate per second at 200, 300 and 400 °C": {"ωB97M-V": [-14.0, -8.3, -4.3], "PBE0-D3(BJ)": [-14.0, -8.3, -4.3], "r²SCAN-D4": [-15.0, -9.1, -5.0], "ωB97M(2)": [-20.2, -13.4, -8.6], "CCSD(T)": [-17.6, -11.3, -6.8]}, "notes_on_the_results": {"doubts": ["ωB97M-V's energy of Ru(C6H6)(chd) → Ru(chd) + C6H6 is 33 kJ/mol below CCSD(T)'s 338 (both electronic), so the main value is unsure.", "The energy of Ru(C6H6)(chd) → Ru(chd) + C6H6 by ωB97M(2) lies 47 kJ/mol outside the other functionals' 305 to 314 (all electronic). Either side may be wrong."]}}, "O3": {"fastest_at_400_°C": "O3 → O2 + O", "log10 of a ceiling on the calculated channels' forward rate per second at 200, 300 and 400 °C": {"ωB97M-V": [0.5, 1.8, 2.7], "PBE0-D3(BJ)": [0.5, 1.8, 2.7], "r²SCAN-D4": [-1.4, 0.2, 1.4], "ωB97M(2)": [0.3, 1.6, 2.5], "CCSD(T)": [-1.6, 0.1, 1.3]}}}}, "simulated_growth": {"about": "Simulated every 25 °C. Growth is the metal's atoms a nm² in the last cycle, and counts from 0.15. It's unlimited, as in chemical vapour deposition, if it's over 30 or if a dose of the precursor by itself still deposits over a quarter as much after 200 to 1,900 s of it, on the shared steps, which lack any traps or routes that this cycle's add. That deposit may then still be changing, by tenfold or more. What one reactant deposits otherwise is named at about that share, and etching is a net loss of the metal. Such rates assume an endless supply of gas. Self-limited growth needn't be saturated, since the cycle may clear the residues that stop a reactant by itself. A window is where growth is self-limited, the metal's share of the deposit is within 9 at.% of the film's, the precursor doesn't go on depositing with its residues, and no foreign solid is named. One is named only if it's favoured at the end of every dose (in unlimited growth, of the precursor's), among the elements and the incomplete set of compounds, nearly all binary, that were calculated. The face also has to hold over one atom a nm² of each of its foreign elements, even if only in whole ligands, so a solid may be favoured within a window too. Of several, the one that gains most for each of its atoms is named, though another may be more stable. Where the cycles swing, and no solid passes that test in all of them, one that passes it in over half of them is named. Wherever growth passed those tests as self-limited, up to five cycles were also run with the precursor's dose 100 times as long, and likewise with that of any co-reactant with Al or Zn. The precursor's part of a deposit is its metal, and that co-reactant's is all the rest. Unless that part was then under 4.5 atoms a nm², or under 7.5 times the usual growth, whole runs followed with the dose 10 and 100 times as long, and one that swings gives its mean. A rise from one length to the next is steep if each usual dose's length adds over 0.15 atoms a nm², and over a quarter of the usual growth. Growth doesn't count as self-limited where that part passes 45 atoms a nm² (80 for the precursor on a metal, with a co-reactant of Si or B, or with one of Al or Zn where the precursor alone deposits under 0.15) with or after a steep rise, even if it then levels off. Where the hundredfold dose gave under 45, but over 13.5 and over 22.5 times the usual growth, a dose 1,000 times as long was run too, which counts only if its own rise is steep. All those runs start from the clean face, which a longer dose can poison sooner, so a rise can be missed. The amounts are given up to 400 °C, and not for the further runs. All four functionals put every checked deposition from a halide, a carbonyl or RuO4 too far uphill, by about half of its enthalpy's mean size, so a lack of growth, or etching, may be false even where they agree.", "doubt": "At 300 °C in optB88-vdW the deposit rises in step with the precursor's dose, though the precursor alone deposits almost nothing. That run has only the shared steps, and may crowd the precursor's own O, N or Si differently, so either result may be false. In the model all sites are alike, and each fragment and top has the best place that was found, so on this face every site can act as the step's edge, and the terraces have no paths of their own. As the precursor lands, a ligand already lets go of much of its hold on the metal, so its binding includes that, and its first barriers aren't those of the whole molecule. Whether a search finds such a form is partly chance, and can make similar precursors' binding differ by over 2 eV. The precursor's carbon has no sink in the model's main runs, so any that stays shuts the face, and limits the growth by assumption. A lack of deposition by the precursor alone, or a window's upper end, is therefore no sign that it's stable. In the other limit, if its carbon can also become graphite with no barrier, which may be too easy, the precursor alone first goes on depositing at 300 °C in rev-vdW-DF2. Only bare C atoms and chains become graphite, so any other fragments can jam the face, and delay that by over 100 K. RuO2 or RuO3 leaves as fast as its vapour pressure in the model allows at 550 to 650 °C in rev-vdW-DF2; 600 to 650 °C in r²SCAN+rVV10; 525 to 650 °C in optB88-vdW; 400 to 600 °C in RPBE. That rate is an upper bound, and the pressure can be several powers of ten off, so any etching, onset or end of growth there is unsure. Growth counts as self-limited at 500 °C in rev-vdW-DF2; 550 °C in r²SCAN+rVV10; 500 to 525 °C in optB88-vdW, though it's unlimited at a lower temperature. Only thresholds tell the two apart, so it may still rise in step with the dose. At 275 °C in optB88-vdW the cycles don't settle, but swing, and their mean is given. Such swings need the model's uniform layer, and may not be real. Up to 400 °C the film is etched as RuO4 in only some functionals (300 to 400 °C in RPBE), so that may be their error. Near or below the simulated amounts of O*, DFT's layers rebuild the face or react, so their saturation is unsure, and a real face may go on reacting.", "rev-vdW-DF2": {"outcomes": {"50 to 250 °C": "no growth of Ru, with solid RuO2 favoured", "275 to 350 °C": "unlimited growth", "375 to 475 °C": "unlimited growth, with solid C favoured", "500 °C": "self-limited growth", "525 to 650 °C": "etching"}, "°C": [100, 150, 200, 250, 300, 350, 400], "Ru in a cycle": [0, 0, 0, 0, 680, 680, 310], "Ru from the precursor alone, with no sink for its carbon": [0, 0, 0, 0, 0, 0, 0], "Ru from the precursor alone, if its residues can form solids, and its carbon graphite, with no barrier": [0, 0, 0, 0, 1.0, 81, 66], "C left in broken ligands by its first dose": [12, 17, 17, 17, 17, 17, 17], "at_250_°C_where_the_cycles_give_no_growth": {"left_on_each_nm2": {"O*": 16, "CHCHC*": 5.6}, "most_limiting_step": "CHCHC* → CHC* + CH*, in the dose and purge of O3. Its barrier on the bare face is 1.29 eV. Made ten times faster both ways, it raises the growth a few cycles later from 0.0024 to 2.5e+02, the most of 25 tried that pile up no residue. Over the last 20 of 200 more cycles the mean growth is 2.5e+02 with that haste, and 0.0024 without."}}, "r²SCAN+rVV10": {"outcomes": {"50 to 300 °C": "no growth of Ru, with solid RuO2 favoured", "325 to 425 °C": "unlimited growth", "450 to 525 °C": "unlimited growth, with solid C favoured", "550 °C": "self-limited growth", "575 to 650 °C": "etching"}, "°C": [100, 150, 200, 250, 300, 350, 400], "Ru in a cycle": [0, 0, 0, 0, 0, 220, 180], "Ru from the precursor alone, with no sink for its carbon": [0, 0, 0, 0, 0, 0, 0], "Ru from the precursor alone, if its residues can form solids, and its carbon graphite, with no barrier": [0, 0, 0, 0, 0, 0.58, 42], "C left in broken ligands by its first dose": [9.8, 16, 17, 17, 17, 17, 17], "at_300_°C_where_the_cycles_give_no_growth": {"left_on_each_nm2": {"O*": 15, "CHCHC*": 5.6}, "most_limiting_step": "CHCHC* → CHC* + CH*, in the dose and purge of O3. Its barrier on the bare face is 1.35 eV. Made ten times faster both ways, it raises the growth a few cycles later from 0.0046 to 1.6e+02, the most of 25 tried that pile up no residue. Over the last 20 of 200 more cycles the mean growth is 1.6e+02 with that haste, and 0.0046 without."}}, "optB88-vdW": {"outcomes": {"50 to 250 °C": "no growth of Ru, with solid RuO2 favoured", "275 °C": "self-limited growth, with solid RuO2 favoured", "300 °C": "growth, with solid RuO2 favoured; the deposit rises steeply with a longer dose of Ru(C6H6)(chd), to several layers", "325 to 375 °C": "unlimited growth", "400 to 475 °C": "unlimited growth, with solid C favoured", "500 to 525 °C": "self-limited growth", "550 to 650 °C": "etching"}, "°C": [100, 150, 200, 250, 300, 350, 400], "Ru in a cycle": [0, 0, 0, 0, 3.6, 430, 98], "Ru from the precursor alone, with no sink for its carbon": [0, 0, 0, 0, 0, 0, 0], "Ru from the precursor alone, if its residues can form solids, and its carbon graphite, with no barrier": [0, 0, 0, 0, 0.17, 51, 31], "atoms a nm² in a cycle with longer doses of Ru(C6H6)(chd)": {"300 °C": {"times as long": [1, 10, 100], "Ru": [3.6, 3.7, 250]}}, "where_the_layer_swings_from_cycle_to_cycle_so_that_the_last_ones'_mean_is_given": "275 °C", "C left in broken ligands by its first dose": [11, 17, 17, 17, 17, 17, 17], "at_250_°C_where_the_cycles_give_no_growth": {"left_on_each_nm2": {"O*": 18, "CHCHC*": 5.6}, "most_limiting_step": "CHCHC* → CHC* + CH*, in the dose and purge of O3. Its barrier on the bare face is 1.34 eV. Made ten times faster both ways, it raises the growth a few cycles later from 0.0012 to 3.5, the most of 25 tried that pile up no residue. Over the last 20 of 200 more cycles the mean growth is 3.5 with that haste, and 0.0012 without."}}, "RPBE": {"outcomes": {"50 to 175 °C": "no growth of Ru, with solid RuO2 favoured", "200 °C": "self-limited growth", "225 to 275 °C": "unlimited growth", "300 to 650 °C": "etching"}, "°C": [100, 150, 200, 250, 300, 350, 400], "Ru in a cycle": [0, -0.011, 7.9, 100, -86, -2800, -22000], "Ru from the precursor alone, with no sink for its carbon": [0, 0.01, 0.1, 0, 0, 0, 0], "Ru from the precursor alone, if its residues can form solids, and its carbon graphite, with no barrier": [0, 0.01, 3.9, 23, 94, 120], "atoms a nm² in a cycle with longer doses of Ru(C6H6)(chd)": {"200 °C": {"times as long": [1, 10, 100], "Ru": [7.9, 10, 71]}}, "C left in broken ligands by its first dose": [1.5, 1.9, 1.4, 1.4, 4.8, 11, 12], "at_175_°C_where_the_cycles_give_no_growth": {"left_on_each_nm2": {"O*": 13, "RuO(chd)*": 1.9, "CHCHC*": 0.33}, "most_limiting_step": "RuO* + O* → RuO2*, in the dose and purge of Ru(C6H6)(chd). Its barrier on the bare face is 1.02 eV. Made ten times faster both ways, it raises the growth a few cycles later from -0.11 to 2.2, the most of 9 tried that pile up no residue. Over the last 20 of 200 more cycles the mean growth is 2.2 with that haste, and -0.11 without."}}, "rev-vdW-DF2, if every adsorbate crowds every other": {"50 to 225 °C": "no growth of Ru, with solid RuO2 favoured", "250 °C": "no growth of Ru", "275 °C": "no growth of Ru, with solid C favoured", "300 to 400 °C": "no growth of Ru, with solid RuO2 favoured", "425 to 450 °C": "etching, with solid RuO2 favoured", "475 to 500 °C": "etching", "525 °C": "unlimited growth, with solid C favoured", "550 to 650 °C": "etching"}}, "one_simulated_cycle": {"about": "Cycle 3 of rev-vdW-DF2's simulation at 275 °C, on each nm². Only the largest amounts are given.", "doses": [{"dose": "Ru(C6H6)(chd)", "gases_given_off_less_taken_up": {"C6H6(g)": 320, "Ru(C6H6)(chd)(g)": -300, "chd(g)": 280, "H2(g)": 18, "H2O(g)": 6.5, "CO(g)": 0.017}, "left_after_its_purge": {"O*": 9.3, "CHCHC*": 5.6}}, {"dose": "O3", "gases_given_off_less_taken_up": {"O2(g)": 24000000, "O3(g)": -16000000, "CO2(g)": 17, "H2O(g)": 5.6}, "left_after_its_purge": {"O*": 16}}]}, "simulated_window_up_to_400_°C": {"rev-vdW-DF2": "none", "r²SCAN+rVV10": "none", "optB88-vdW": "none", "RPBE": "200 °C", "agreement": "The functionals disagree on whether there is one.", "rev-vdW-DF2, if every adsorbate crowds every other": "none", "what the precursor's own deposition leaves of each window if its carbon can also become graphite with no barrier": {"RPBE": "200 °C"}, "solids_within_a_cycle": "At 275 °C rev-vdW-DF2 favours solid RuO2 after O3, by 0.70 eV an atom. The model keeps such atoms on top, for another dose to remove, so a real film may be less pure, or that solid.", "self-limited growth, without the window's other conditions": {"rev-vdW-DF2": "none", "r²SCAN+rVV10": "none", "optB88-vdW": "275 °C", "RPBE": "200 °C"}}}